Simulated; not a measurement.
{"formula": "LaFeNi2", "space_group": "P6_3/mmc", "property": "orbital make-up of the electronic states", "method": {"name": "r²SCAN, with Löwdin's projections of the states", "program": "our DFT code", "known_error": "In our tests on 61 crystals, our DFT code and VASP agreed within 0.05 eV on a centre and 1 point on a share nine times in ten, but another choice of orbitals often changes a share by 10 to 60% of itself, and typically moves a centre by 0.1 eV, or by 0.3 for an early metal's d and 0.7 for a metal's p."}, "notes": ["Our DFT code projects the states on free atoms' orbitals, made orthogonal by Löwdin's method, and our own script averages over energy, so counts and shares are approximate.", "A shell's centre is the mean energy of the middle 80% of its filled states, over all its element's atoms, and its marks are the means around their 10% and 90% points. Its count includes its share of the bonds, so a formally empty shell has one too.", "Energies are from the Fermi level, and states are counted down to −12 eV, or −17 for La 5d. A shell may have gaps between its marks, so its centre is a mean and needn't be a level. Weight in a distant band can pull a mark far out, and the centre too.", "Densities of states are of both spins, and are converged to about 5%, except beside narrow peaks and in dips. Those at the Fermi level are averaged over about 0.1 eV, so beside a steep edge they take in its tail.", "The rest of the states lies in shells that aren't named, such as most elements' outer s, or in no orbital, as between the atoms. Most metals' empty p shells aren't projected on, so their neighbours' counts and shares take in part of that weight.", "The d shell of La is wide enough to take in part of the neighbours' states, so its weight in the filled states and at the Fermi level can be too high.", "The f shell of La is empty in the free atom, so its count is mixed in from other states, and its weight in the filled states and at the Fermi level depends much on the projection.", "The remaining notes are on the crystal's structure and ground state.", "r²SCAN puts the magnetic metals Cr, Fe and Co too low in energy beside many of their compounds, so one that has been made can seem unstable, most of all where that element is among its competing phases.", "r²SCAN can give a metal moments that are too large, or that the real one lacks, and can choose the wrong order."], "values": {"filled_shells": {"La 5d": {"electrons_per_atom": 2.3, "centre_eV": -2.32, "lower_mark_eV": -4.7, "upper_mark_eV": -0.4}, "La 4f": {"electrons_per_atom": 0.2, "centre_eV": -1.75, "lower_mark_eV": -3.5, "upper_mark_eV": -0.4}, "Fe 3d": {"electrons_per_atom": 6.6, "centre_eV": -2.86, "lower_mark_eV": -4.3, "upper_mark_eV": -0.7}, "Ni 3d": {"electrons_per_atom": 8.8, "centre_eV": -2.04, "lower_mark_eV": -3.5, "upper_mark_eV": -0.9}}, "states_at_the_fermi_level_per_eV_per_atom": 0.73, "mean_states_per_eV_per_atom_in_ranges_from_the_fermi_level": {"−1.5 to 0 eV": 1.36, "−0.3 to 0 eV": 0.76, "0 to 0.3 eV": 0.64, "0 to 1.5 eV": 0.9}, "shares_at_the_fermi_level_percent": {"Ni 3d": 30, "Fe 3d": 26, "La 5d": 22, "La 4f": 2, "the rest": 19}, "states_at_the_fermi_level_per_eV_per_atom_of_its_element": {"La 5d": 0.66, "La 4f": 0.055, "Fe 3d": 0.77, "Ni 3d": 0.45}}, "structure": {"cell": {"a": 4.11, "c": 9.78}, "sites": [["La", "2c", "1/3", "2/3", 0.25], ["Fe", "2a", 0, 0, 0], ["Ni", "4f", "1/3", "2/3", 0.5387]], "relaxed_in": "r²SCAN", "starting_structure": "a calculated one from the Alexandria database"}, "ground_state": {"method": "r²SCAN", "program": "our DFT code", "energy_above_hull_meV_per_atom": 43, "magnetic_order": "antiferromagnetic"}, "notes_on_the_results": {"notes": ["Within 1.5 eV of the Fermi level the density of states, per eV and atom and averaged over about 0.1 eV, is highest (2.74) at −1.35 eV. Within 1.5 eV of the Fermi level it is lowest (0.44) at +0.75 eV."]}, "run_times": {"this_property": ["Our DFT code, r²SCAN single point with density of states (8 atoms, 400 k-points, 2,268-point k-mesh for the density of states, spin-polarised): 21 s on 16 vCPUs (AMD EPYC)."]}}